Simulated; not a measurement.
{"material": "amorphous SiO₂/largely crystalline HfO₂ with an oxide layer of 50% Li and 50% Sr", "family": "dipole layers between amorphous silica and largely crystalline hafnia", "design": {"dopant": "Sr", "codopant": "Li", "share": 50}, "added_cations_1e14_per_cm2": {"Li": 3.63, "Sr": 3.63}, "method": "Learned potentials made this structure. NEP89 quenched the two films, and PET-MAD relaxed them, and then, with every mass set to 25 u, melted the middle of the stack at 5000 K, held it at 3200 K for 4.5 ps, cooled it to 1400 K in 9 ps and then to 100 K, and relaxed it. r²SCAN at 500 eV (PAW, Γ point, dipole correction) then relaxed it for up to 12 steps, towards 0.12 eV/Å. Atoms tagged 0 stayed where the potentials put them, and those tagged 2 moved as one body. The undoped stacks' and crystalline oxides' values were calculated beforehand in the DFT code, with the same PAW files. A threshold shift is the vacuum step of a blank, which is the same stack with a layer of HfO₂, less this stack's.", "check_against_measurements": "This method missed its check: for six elements, differences between mean shifts were 0.32 V off, where 0.25 was allowed and predicting no change gives 0.44. That supports a large change's direction, and not its size. The other quantities are unchecked. No measured shift was compared for Li. Measured with Sr alone, in other stacks: the most negative of five caps of unknown dose (Kirsch et al., Applied Physics Letters, 2008), whose shifts were 0.25 to 0.6 V in size (Sivasubramani et al., VLSI Symposium 2007).", "limits": "There is no silicon channel, gate metal or fixed charge, and the layer was put at the interface by hand. The potentials have no explicit long-range electrostatics. PET-MAD's energies favour large dipoles more than r²SCAN's do, so it probably exaggerates differences between layers. The slab's free faces can set its gap. The melt's height is fixed by an assumed volume for each oxide, which the added thickness mostly repeats.", "note": "This is one small glass. Its step scatters from glass to glass by 0.6 to 1.2 V, depending on the layer, so only the mean of many is a prediction. A state's shares are as the DFT code divides it among the atoms, and another division would give other shares.", "zero_of_the_shifts": "The blank only adds HfO₂ to HfO₂, which should shift nothing, yet its vacuum step lies 0.26 ± 0.05 V from that of the stack with no layer, for an unknown cause. So the zero of these shifts is unsure by about that much, and those from the blank were mostly more negative than the measured ones.", "threshold_shift_of_all_cells_V": {"mean": -0.884, "standard_error": 0.082, "cells": 128, "mean_from_the_stack_with_no_layer": -0.619}, "r2SCAN": {"vacuum_step_hafnia_less_silica_eV": -0.108, "slab_gap_eV": 3.931, "highest_filled_state_shares": {"Si": 0.0, "O": 0.94, "Hf": 0.04, "Li": 0.01, "Sr": 0.0}, "lowest_empty_state_shares": {"Si": 0.18, "O": 0.69, "Hf": 0.01, "Li": 0.02, "Sr": 0.09}, "threshold_shift_V": -1.586, "largest_force_left_eV_per_angstrom": 0.081, "dopants": {"Li": {"effective_coordination_number": 3.28, "oxygen_bond_angstrom": 1.94, "share_of_its_oxygens_on_Si": 0.46, "share_of_its_oxygens_on_Hf": 0.62}, "Sr": {"effective_coordination_number": 4.07, "oxygen_bond_angstrom": 2.443, "share_of_its_oxygens_on_Si": 0.77, "share_of_its_oxygens_on_Hf": 0.38}}, "Si_O_Si_bridges": 41, "oxygens_on_one_Si": 14, "O_O_bonds": 0}, "structure_from_the_learned_potentials": {"cell_angstrom": [10.5, 10.5, 28.0], "elements": "Si O O O O O Si O O O O O Si Si O Si O O O Si O O O Si O Si Si Si O O Si Si O Si Si Si O O O Si Si O Si O O Si O O O O O Si O Si O O O O Si O Si O Si O O O O O O O O O O O O O O O Hf Hf O O O O O Hf Hf Hf Hf O O O O O O O Hf O Hf Hf O Hf O Hf Hf O O O O O Hf O O O O O O Hf O O O Hf O O Hf Hf O Hf O O Hf O Hf Hf O Hf O O O O O O Hf Hf Li O Sr O O Li Li O Li O Sr Sr O Sr", "tags": "11011111001111111000010010000111011000100000100000101010101000101110011111122212122121211121221121222221222111211212211212111112221221221112221111111111111111", "positions_angstrom": [[0.93, 1.711, 11.379], [4.144, 2.852, 14.215], [5.498, 1.942, 7.629], [3.754, 7.377, 10.0], [7.492, 0.114, 13.273], [4.408, 9.526, 11.066], [2.533, 6.606, 9.286], [2.819, 0.457, 13.831], [8.62, 5.064, 6.53], [3.021, 6.167, 7.836], [0.2, 8.971, 13.797], [7.391, 6.176, 14.298], [5.105, 8.198, 10.397], [6.918, 0.284, 14.759], [6.199, 3.991, 13.234], [2.175, 4.714, 11.746], [8.857, 7.592, 11.216], [2.45, 4.68, 5.627], [6.457, 4.384, 7.858], [3.416, 8.642, 6.091], [3.221, 0.674, 7.269], [7.989, 5.994, 9.194], [1.993, 8.897, 6.887], [6.089, 3.212, 6.807], [1.501, 5.772, 12.749], [8.752, 9.887, 7.152], [2.376, 6.126, 6.321], [6.188, 8.374, 7.642], [5.011, 3.895, 5.804], [4.057, 1.394, 9.68], [4.617, 4.288, 13.5], [3.753, 0.53, 11.01], [9.232, 0.253, 5.852], [7.747, 6.534, 10.752], [1.968, 5.378, 18.326], [0.744, 7.982, 7.413], [3.233, 3.182, 7.622], [9.786, 8.64, 7.324], [1.2, 7.587, 8.988], [7.53, 5.58, 7.646], [8.826, 3.444, 6.431], [0.48, 1.343, 7.47], [0.002, 1.269, 5.91], [3.533, 9.895, 5.06], [2.055, 5.427, 10.248], [3.462, 3.5, 6.023], [7.404, 2.807, 5.96], [4.726, 8.61, 7.024], [8.807, 0.345, 8.471], [3.287, 2.171, 5.116], [8.755, 3.874, 13.791], [3.953, 1.818, 8.171], [2.112, 0.561, 11.065], [2.821, 0.724, 5.663], [5.252, 0.5, 14.648], [9.991, 2.781, 5.503], [4.548, 1.347, 12.151], [9.069, 2.975, 7.973], [7.606, 4.898, 13.363], [6.768, 6.92, 7.224], [9.789, 1.638, 8.53], [0.836, 6.633, 6.483], [4.155, 1.297, 13.728], [7.237, 9.408, 6.978], [6.2, 7.213, 11.104], [10.362, 1.806, 10.048], [1.564, 3.21, 11.525], [3.229, 7.18, 5.41], [1.272, 0.677, 5.149], [7.828, 5.238, 11.739], [7.157, 9.302, 15.46], [6.014, 8.747, 9.179], [8.888, 1.918, 19.244], [8.796, 5.352, 19.268], [3.593, 1.89, 19.282], [9.951, 5.368, 22.89], [1.894, 5.374, 22.93], [7.462, 3.626, 21.122], [2.375, 1.99, 17.281], [0.746, 0.118, 22.51], [6.501, 7.027, 17.131], [9.988, 3.618, 20.933], [1.895, 8.867, 22.93], [6.134, 8.844, 18.964], [4.695, 5.38, 22.872], [10.251, 0.014, 18.72], [3.326, 8.873, 21.395], [10.256, 3.524, 18.828], [2.39, 8.808, 17.556], [6.046, 5.369, 18.974], [4.697, 1.879, 22.873], [8.854, 8.832, 19.245], [9.988, 7.12, 20.934], [4.737, 7.125, 20.913], [9.093, 3.669, 17.201], [0.86, 1.783, 18.682], [8.579, 5.376, 21.418], [6.156, 1.924, 19.068], [8.578, 1.876, 21.417], [0.746, 7.12, 22.512], [7.464, 7.128, 21.122], [5.987, 0.128, 22.505], [4.696, 8.877, 22.869], [1.212, 10.316, 14.859], [0.747, 3.619, 22.512], [2.208, 0.12, 21.112], [4.736, 3.623, 20.917], [0.834, 10.071, 16.946], [8.806, 0.098, 17.366], [3.432, 5.385, 19.053], [5.988, 3.627, 22.505], [3.48, 0.144, 17.3], [1.54, 4.018, 17.545], [7.136, 5.378, 22.934], [3.934, 7.498, 17.087], [2.21, 3.623, 21.115], [9.951, 8.876, 22.889], [7.54, 8.897, 17.484], [1.305, 1.781, 15.661], [1.898, 1.869, 22.93], [6.287, 0.188, 17.355], [5.988, 7.127, 22.502], [4.0, 3.143, 17.062], [8.984, 7.113, 17.272], [5.03, 7.178, 18.694], [7.642, 5.379, 17.631], [0.068, 1.251, 12.618], [3.327, 1.872, 21.398], [7.138, 1.879, 22.94], [7.46, 0.129, 21.123], [5.017, 3.542, 18.739], [7.136, 8.879, 22.936], [3.326, 5.375, 21.397], [4.905, 0.184, 18.823], [2.207, 7.123, 21.11], [8.578, 8.878, 21.416], [0.901, 8.79, 19.049], [0.774, 5.368, 19.426], [2.497, 8.857, 15.453], [4.735, 0.126, 20.916], [9.956, 1.87, 22.886], [9.986, 0.116, 20.931], [10.195, 7.162, 18.859], [7.588, 1.822, 17.551], [9.628, 3.178, 15.283], [7.497, 1.628, 15.472], [2.304, 6.479, 15.023], [4.408, 5.457, 14.562], [1.486, 6.727, 17.501], [5.818, 6.525, 15.301], [4.259, 9.722, 15.687], [3.75, 4.487, 12.135], [5.362, 3.094, 15.784], [6.546, 3.667, 17.19], [8.338, 2.059, 12.294], [8.36, 8.324, 13.592], [3.616, 8.891, 19.268], [0.665, 7.929, 11.671]]}, "structure_after_r2SCAN": {"cell_angstrom": [10.5, 10.5, 28.0], "elements": "Si O O O O O Si O O O O O Si Si O Si O O O Si O O O Si O Si Si Si O O Si Si O Si Si Si O O O Si Si O Si O O Si O O O O O Si O Si O O O O Si O Si O Si O O O O O O O O O O O O O O O Hf Hf O O O O O Hf Hf Hf Hf O O O O O O O Hf O Hf Hf O Hf O Hf Hf O O O O O Hf O O O O O O Hf O O O Hf O O Hf Hf O Hf O O Hf O Hf Hf O Hf O O O O O O Hf Hf Li O Sr O O Li Li O Li O Sr Sr O Sr", "tags": "11011111001111111000010010000111011000100000100000101010101000101110011111122212122121211121221121222221222111211212211212111112221221221112221111111111111111", "positions_angstrom": [[0.775, 1.679, 11.396], [3.836, 2.86, 14.151], [5.498, 1.942, 7.629], [3.677, 7.312, 10.031], [6.975, -0.048, 13.164], [4.282, 9.517, 10.997], [2.466, 6.562, 9.284], [2.351, 0.565, 13.987], [8.62, 5.064, 6.53], [3.021, 6.167, 7.836], [-0.397, 9.074, 13.618], [7.011, 6.088, 14.287], [5.012, 8.178, 10.382], [6.399, 0.116, 14.659], [5.943, 3.957, 13.057], [1.981, 4.704, 11.678], [8.708, 7.633, 11.137], [2.45, 4.68, 5.627], [6.457, 4.384, 7.858], [3.416, 8.642, 6.091], [3.221, 0.674, 7.269], [7.944, 5.958, 9.204], [1.993, 8.897, 6.887], [6.089, 3.212, 6.807], [1.294, 5.797, 12.628], [8.752, 9.887, 7.152], [2.376, 6.126, 6.321], [6.188, 8.374, 7.642], [5.011, 3.895, 5.804], [3.991, 1.392, 9.684], [4.387, 4.242, 13.4], [3.579, 0.498, 10.969], [9.232, 0.253, 5.852], [7.644, 6.518, 10.74], [1.073, 5.284, 18.243], [0.744, 7.982, 7.413], [3.233, 3.182, 7.622], [9.786, 8.64, 7.324], [1.165, 7.578, 8.979], [7.53, 5.58, 7.646], [8.826, 3.444, 6.431], [0.48, 1.343, 7.47], [0.002, 1.269, 5.91], [3.533, 9.895, 5.06], [1.926, 5.331, 10.141], [3.462, 3.5, 6.023], [7.404, 2.807, 5.96], [4.726, 8.61, 7.024], [8.807, 0.345, 8.471], [3.287, 2.171, 5.116], [8.457, 3.816, 13.84], [3.953, 1.818, 8.171], [1.942, 0.52, 11.011], [2.821, 0.724, 5.663], [4.758, 0.351, 14.585], [9.991, 2.781, 5.503], [4.195, 1.311, 12.194], [9.069, 2.975, 7.973], [7.34, 4.839, 13.349], [6.768, 6.92, 7.224], [9.789, 1.638, 8.53], [0.836, 6.633, 6.483], [3.741, 1.289, 13.75], [7.237, 9.408, 6.978], [6.092, 7.198, 11.116], [10.302, 1.806, 10.04], [1.395, 3.178, 11.571], [3.229, 7.18, 5.41], [1.272, 0.677, 5.149], [7.722, 5.272, 11.772], [6.607, 9.133, 15.347], [5.962, 8.709, 9.181], [7.993, 1.843, 19.13], [7.92, 5.238, 19.158], [2.719, 1.802, 19.158], [9.045, 5.269, 22.776], [0.988, 5.275, 22.815], [6.556, 3.526, 21.007], [1.5, 1.913, 17.231], [-0.16, 0.019, 22.396], [5.651, 6.94, 17.033], [9.082, 3.518, 20.819], [0.989, 8.768, 22.815], [5.262, 8.756, 18.86], [3.79, 5.281, 22.757], [9.419, -0.07, 18.632], [2.42, 8.773, 21.281], [9.363, 3.445, 18.748], [1.556, 8.722, 17.417], [5.177, 5.264, 18.868], [3.791, 1.78, 22.759], [7.991, 8.714, 19.15], [9.082, 7.02, 20.819], [3.831, 7.025, 20.798], [8.218, 3.569, 17.113], [-0.015, 1.698, 18.613], [7.673, 5.276, 21.303], [5.282, 1.811, 18.914], [7.672, 1.776, 21.303], [-0.16, 7.021, 22.398], [6.558, 7.028, 21.008], [5.081, 0.029, 22.391], [3.79, 8.778, 22.755], [0.565, 10.38, 14.735], [-0.158, 3.52, 22.398], [1.302, 0.021, 20.997], [3.83, 3.524, 20.802], [0.076, 10.073, 16.795], [7.986, -0.012, 17.321], [2.535, 5.288, 18.97], [5.082, 3.527, 22.39], [2.671, 0.091, 17.17], [0.612, 3.919, 17.487], [6.23, 5.278, 22.82], [3.059, 7.329, 17.001], [1.304, 3.524, 21.0], [9.045, 8.777, 22.775], [6.722, 8.79, 17.413], [0.423, 1.826, 15.569], [0.992, 1.77, 22.815], [5.478, 0.066, 17.199], [5.082, 7.028, 22.387], [3.034, 3.195, 17.002], [8.133, 6.998, 17.183], [4.171, 7.075, 18.598], [6.779, 5.269, 17.524], [-0.11, 1.176, 12.603], [2.422, 1.773, 21.283], [6.233, 1.78, 22.825], [6.554, 0.03, 21.009], [4.146, 3.438, 18.654], [6.23, 8.78, 22.821], [2.42, 5.276, 21.283], [4.083, 0.076, 18.689], [1.302, 7.023, 20.996], [7.672, 8.779, 21.302], [0.037, 8.701, 18.879], [-0.099, 5.294, 19.363], [1.759, 8.789, 15.311], [3.829, 0.026, 20.802], [9.05, 1.77, 22.772], [9.08, 0.017, 20.816], [9.337, 7.065, 18.755], [6.758, 1.738, 17.402], [9.217, 3.049, 15.402], [7.032, 1.444, 15.342], [1.903, 6.351, 15.022], [4.119, 5.34, 14.543], [0.625, 6.619, 17.386], [5.429, 6.613, 15.125], [3.402, 9.858, 15.507], [3.563, 4.507, 12.033], [4.255, 3.733, 15.81], [5.661, 3.568, 17.054], [8.078, 1.903, 12.508], [7.9, 8.225, 13.477], [2.736, 8.8, 19.13], [0.438, 8.022, 11.674]]}, "run_times": ["melt and quench of 2 cells with the learned potential PET-MAD, 64 runs (158 atoms): 2,682 to 5,552 s each on 4 vCPUs (AMD EPYC, Intel Xeon).", "r²SCAN relaxation, 128 runs (158 atoms): 75 to 1,528 s each on 16 vCPUs (AMD EPYC, Intel Xeon).", "HSE06 single point, 4 runs (158 atoms): 374 to 922 s each on 16 vCPUs (AMD EPYC, Intel Xeon)."]}